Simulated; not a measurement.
{"formula": "La2MgGeN", "space_group": "P4/mmm", "property": "relaxed structure and formation energy", "method": {"name": "r²SCAN", "program": "dft", "known_error": "On compounds other than oxides and halides in our tests, it missed measured formation enthalpies by 0.06 eV per atom and volumes by 1.6% on average. Its competing phases and elements may have used any of our builds. Put on one zero, their energies agreed within 0.13 meV per atom in nine of ten, but about one magnetic run in fifty ended in another state."}, "notes": ["A learned potential took the relaxation's first steps, and DFT finished it. No distortion of lower symmetry was looked for, except any that an order of spins or orbitals brings, so the crystal may be unstable against one.", "The hull is built from a list of measured and predicted phases of these elements, in the same method. Most of those were relaxed by a learned potential and then loosely by DFT, which in a few left the potential's cell as it was.", "The states at the Fermi level are averaged over about 0.1 eV.", "The formation energy is relative to double hcp La, hcp Mg, diamond Ge and N₂ molecules.", "Our list of phases has no other structure of this formula, so none was compared."], "values": {"formation_energy_eV_per_atom": -0.941, "energy_above_hull_meV_per_atom": 99, "cohesive_energy_eV_per_atom": 4.59, "band_gap_eV": 0.0, "states_at_fermi_level_per_eV_per_atom": 0.49, "unenhanced_sommerfeld_coefficient_mJ_per_K2_per_mol_of_atoms": 1.16, "density_g_per_cm3": 5.77, "volume_Å3_per_atom": 22.38, "magnetic_order": "none", "dimensions_of_bonding": 3, "is_polar": false, "nearest_neighbours_Å": {"Mg–N": 2.15, "La–N": 2.55, "La–Ge": 3.34}, "neighbours": {"La": "2 N at 2.55 Å (180° apart), 4 Mg at 3.34 Å, 4 Ge at 3.34 Å and 4 La at 3.61 Å", "Mg": "2 N at 2.15 Å (180° apart) and 8 La at 3.34 Å", "Ge": "8 La at 3.34 Å", "N": "2 Mg at 2.15 Å (180° apart) and 4 La at 2.55 Å [NMg₂La₄ octahedron]"}, "shortest_distances_of_other_pairs_Å": {"Mg–Ge": 3.61}, "lowest_mixture_of_other_formulas": [{"formula": "La2MgGe2", "space_group": "P4/mbm", "share_of_atoms": 0.5, "formation_energy_eV_per_atom": -0.854, "structure_is_by_analogy": true}, {"formula": "LaN", "space_group": "I4mm", "share_of_atoms": 0.38, "formation_energy_eV_per_atom": -1.531, "structure_is_from": "our own calculations"}, {"formula": "La2Mg17", "space_group": "P6_3/mmc", "share_of_atoms": 0.095, "formation_energy_eV_per_atom": -0.093, "structure_is_from": "the Materials Project"}, {"formula": "Mg3N2", "space_group": "Ia-3", "share_of_atoms": 0.025, "formation_energy_eV_per_atom": -0.922, "structure_is_from": "the Materials Project"}], "energy_above_that_mixture_meV_per_atom": 99}, "structure": {"cell": {"a": 5.1, "c": 4.302}, "sites": [["La", "2e", 0, 0.5, 0.5], ["Mg", "1a", 0, 0, 0], ["Ge", "1c", 0.5, 0.5, 0], ["N", "1b", 0, 0, 0.5]], "relaxed_in": "r²SCAN", "before_relaxation": {"source": "a calculated one from the Alexandria database", "space_group": "P4/mmm", "cell": {"a": 5.095, "c": 4.334}, "sites": [["La", "2e", 0, 0.5, 0.5], ["Mg", "1a", 0, 0, 0], ["Ge", "1c", 0.5, 0.5, 0], ["N", "1b", 0, 0, 0.5]]}}, "notes_on_the_results": {"notes": ["The LaN in the mixture lies 12 meV per atom below a measured form, which is in space group Fm-3m (COD 1537959).", "No lower state came from starting with parallel or opposed spins."]}, "run_times": {"relaxation_and_ground_state": ["The learned potential PET-MAD, first guess at the structure, which DFT may not use (5 atoms): 9 s on 4 vCPUs (Intel Xeon).", "r²SCAN single point, 11 runs: from 7 s (5 atoms, 288 k-points, light settings) to 22 s (10 atoms, 144 k-points, spin-polarised, light settings) on 4 vCPUs (Intel Xeon), summing to 2.5 min.", "r²SCAN relaxation (5 atoms, 360 k-points, 5 steps): 17 s on 4 vCPUs (Intel Xeon).", "r²SCAN single point with band energies (5 atoms, 384 k-points, bands at 198 k-points): 15 s on 4 vCPUs (Intel Xeon).", "Together these used 13 vCPU-minutes."]}}